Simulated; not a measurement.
{"formula": "Ba2MgGa4Al3", "space_group": "P-4m2", "property": "Bader charges", "method": {"name": "r²SCAN, with Bader's analysis of the density", "program": "our DFT code", "known_error": "In our tests on over 100 crystals, our DFT code's and VASP's mean charges of an element differed by 0.01 e in the median, and by about 0.3 e at most, in perchlorates, where our DFT code's match a calculation with all the electrons."}, "notes": ["Sites are numbered by element in the order of the structure's list, and are given only where an element's atoms differ by 0.05 e or more.", "A Bader charge is not an oxidation state: in a salt it's usually smaller, and in an alloy it also counts how the atoms share the space.", "Our own script averages the atoms' charges, and gives any maximum of the density on a bond between two like atoms of a non-metal or metalloid to those atoms.", "Electrons between the atoms, as in an electride, count as an atom's unless the density has a maximum there."], "structure": {"cell": {"a": 4.573, "c": 11.166}, "sites": [["Ba", "2g", 0, 0.5, 0.2588], ["Mg", "1a", 0, 0, 0], ["Ga", "1c", 0.5, 0.5, 0.5], ["Ga", "1d", 0, 0, 0.5], ["Ga", "2g", 0, 0.5, 0.8629], ["Al", "1b", 0.5, 0.5, 0], ["Al", "2g", 0, 0.5, 0.6259]], "relaxed_in": "r²SCAN", "starting_structure": "a calculated one from the Alexandria database"}, "values": {"mean_charges_e": {"Ba": 1.17, "Mg": 1.44, "Ga": -1.41, "Al": 0.62}, "charges_of_unlike_sites_e": {"Ga1": -1.03, "Ga2": -1.01, "Ga3": -1.8, "Al1": 0.43, "Al2": 0.72}, "mean_basin_volumes_Å3": {"Ba": 26.8, "Mg": 7.9, "Ga": 30.1, "Al": 17.3}}, "ground_state": {"method": "r²SCAN", "program": "our DFT code", "energy_above_hull_meV_per_atom": 12, "magnetic_order": "none"}, "run_times": {"this_property": ["Our DFT code, r²SCAN single point with Bader charges (10 atoms, 384 k-points): 34 s on 4 vCPUs (AMD EPYC)."]}}